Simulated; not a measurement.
{"formula": "Mg2Pd6B", "space_group": "Fm-3m", "property": "optical response and colour of a metal", "method": {"name": "r²SCAN", "program": "dft", "known_error": "In our tests on 21 metals, its reflectance near 633 nm missed the measured one by 4 percentage points in the median, but by 19 to 28 in copper, TiN and AuAl₂, and in an earlier test by 38 in VN."}, "notes": ["The spectrum is that of independent particles, without local fields or spin–orbit coupling. The free electrons' damping isn't calculated, but taken as 0.1 eV. The transitions between bands are smeared by 0.1 eV, and their lifetimes, which would smooth peaks and dips, are left out.", "A reflectance is a flat surface's at normal incidence, and the colour is that of its mirror reflection in daylight. They and ε are means over polarisations. The film is free-standing and has that mean ε, and the sunlight is AM1.5G. The sphere is far smaller than the wavelength, and a value for a range is a mean over photon energy.", "The lowest plasmon is taken as the first energy at which ε₁ rises through zero with an ε₂ under 2, or under 5 if that zero is sharp. The strongest peak of energy loss can lie far higher. Over 8 eV ε₁ often grazes zero, so the plasmon can be many eV wide, and another zero could have counted. Its energy hasn't been tested against measurement."], "values": {"unscreened_plasma_energy_of_free_electrons_eV": 4.49, "lowest_plasmon_eV": 13.27, "interband_onset_eV": null, "reflectance_percent": {"450 nm": 60, "550 nm": 63, "633 nm": 63, "650 nm": 63}, "permittivity_at_633_nm": {"ε1": -7.9, "ε2": 22}, "interband_ε2": {"0.5 eV": 24, "0.75 eV": 20, "1 eV": 25, "1.25 eV": 47, "1.5 eV": 40, "2 eV": 21, "3 eV": 8.5, "5 eV": 4.9}, "plasmonic_quality_−ε1/ε2_at_633_nm": 0.35, "colour_CIELAB": {"L*": 83, "a*": -2, "b*": 2, "C*": 3}, "sunlight_absorbed_by_an_opaque_piece_percent": 37, "daylight_through_a_10_nm_film_percent": 22, "absorption_of_a_small_sphere_in_water_um2_per_um3": {"400 to 700 nm": 19, "700 to 1350 nm": 3.6}, "mean_interband_ε2_from_800_to_2500_nm": 31}, "structure": {"cell": {"a": 8.055}, "sites": [["Mg", "8c", 0.25, 0.25, 0.25], ["Pd", "24e", 0.2563, 0, 0], ["B", "4a", 0, 0, 0]], "relaxed_in": "r²SCAN", "starting_structure": "a calculated one from the Alexandria database"}, "ground_state": {"method": "r²SCAN", "program": "dft", "energy_above_hull_meV_per_atom": 0, "magnetic_order": "none"}, "notes_on_the_results": {"notes": ["The mean ε₁ first rises through zero at 0.81 eV, but with an ε₂ of 23 that is too damped to count as a plasmon. The lowest zero that is sharp, or has little loss, is the plasmon at 13.27 eV.", "Up to 8 eV, the mean ε₂ of the transitions between bands has a local peak of 55 at 1.4 eV. It is already over 1 at 0.3 eV, the lowest energy that is looked at, so no onset is given. A clear window, in which it stays under 1 just above the plasmon, is looked for only where the plasmon lies under 5 eV.", "The absorption of a small sphere of it in water has no strong, clear peak between 0.5 and 5 eV, but rises to 80 μm² per μm³ by 5 eV. The sphere's plasmon needs ε₁ near −3.5 and a small ε₂."]}, "run_times": {"this_property": ["r²SCAN single point with independent-particle optics (9 atoms, 8×8×8 k-mesh, 71 empty bands, k·p interpolation between the k-points): 4.6 min on 4 vCPUs (AMD EPYC)."]}}